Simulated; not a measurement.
{"material": "amorphous Zr₀.₆Nd₀.₄O₁.₈ on GaN", "family": "amorphous insulators on GaN and silicon carbide", "design": {"channel": "GaN", "host": "Zr", "guest": "Nd", "share": 0.4, "nitrogen": 0}, "what": "one periodic stack of amorphous Zr₀.₆Nd₀.₄O₁.₈ and GaN(0001), with two interfaces", "formula": "Ga120Nd14Zr21H18N120O72", "method": "Quenched from the melt with the learned potential PET-MAD, and partly relaxed in r²SCAN (our DFT code) with the channel's inner planes held. The barriers use this stack's line-up, HSE06 edges for the channel, and dielectric-dependent PBE0 edges for the vibrating glass. The channel is two mirrored halves, whose backs are capped with hydrogen and face each other across a gap.", "check_against_measurements": {"summary": "Barriers for holes were compared with 18 photoemission values from three groups, mostly of simple oxides on GaN. A change of insulator within one group's values was 0.63 eV off, against 1.03 eV for predicting no change, but among the metal oxides alone it was hardly better than predicting no change. Barriers for electrons failed the same check (1.6 eV off, no better than no change), and oxynitrides, the interface's own dipole and the other properties are unchecked.", "properties": {"barrier for holes": {"bar": "missed, with an error in a change of 0.63 eV, where 0.5 was allowed and predicting no change gives 1.03", "least_change_taken_as_resolved": "0.65 eV"}}, "failed": {"barrier for electrons": "an error in a change of 1.63 eV, against a bar of 0.50 and 1.60 for predicting no change"}}, "known_limit": "Against 12 measured cases on GaN and SiC, ten of this method's conduction edges were within about 0.8 eV, as often high as low. MgO's was about 3 eV too low, and that of an oxide of Al and Ti 1.5 eV too high. So a change in the barrier for electrons between insulators was no better than predicting none. Where our DFT code holds a lanthanide's 4f shell in the core, it uses pslibrary's PAW files with an added f projector. That projector was set by agreement with VASP, so a repeat in VASP isn't wholly independent.", "caveats": ["The learned potential treated Nd as La. DFT has Nd with its 4f shell in the core, so the edges leave out any 4f levels.", "By our own rule, a cell is partly crystallised if its cations' strongest Bragg peak is over half a perfect crystal's. Glassy ones have 0.15 to 0.4 of it, and some lie between.", "The hybrid's gaps of these glasses can miss those of real films by about 2 eV either way. Silica's is 9.9 eV against a measured 8.9 (Afanas'ev and Stesmans, 2000), and MgO's barriers on GaN are 2.3 eV for holes and 0.1 for electrons, against a measured 1.2 and 2.8 (Supardan and colleagues, 2019)."], "against_photoemission": "This very pair wasn't compared. In the check's ZrO₂ on GaN, the insulator's conduction edge over the channel's valence edge is 0.32 eV below one group's measured value, and the barrier for holes is 0.75 eV above one group's measured value. This design may miss by another amount.", "quench_ps": 13.8, "partly_crystallised": false, "strongest_bragg_peak_of_the_cations": 0.295, "barriers_ev": {"electrons": 1.381, "holes": 1.039}, "r2scan_gap_at_one_k_point_ev": 2.342, "largest_force_left_ev_angstrom": 0.023, "structure_from_learned_potential": {"lattice_angstrom": [[9.567, 5.524, 0.0], [-9.567, 5.524, 0.0], [0.0, 0.0, 45.333]], "sites_fractional": [["Ga", 0.0042, 0.501, 0.6185], ["Ga", 0.1667, 0.8288, 0.6219], ["Ga", 0.0177, 0.0042, 0.6186], ["Ga", 0.1718, 0.3402, 0.6198], ["Ga", 0.3377, 0.6701, 0.6204], ["Ga", 0.3364, 0.1731, 0.6096], ["Ga", 0.504, 0.5063, 0.6198], ["Ga", 0.6749, 0.8387, 0.6189], ["Ga", 0.5067, 0.0064, 0.6196], ["Ga", 0.6689, 0.3361, 0.6188], ["Ga", 0.8379, 0.6694, 0.6173], ["Ga", 0.8387, 0.1718, 0.6177], ["N", 0.1733, 0.6706, 0.6051], ["N", 0.3351, 0.0022, 0.6066], ["N", 0.1716, 0.1759, 0.6028], ["N", 0.3385, 0.5052, 0.6051], ["N", 0.506, 0.8391, 0.6057], ["N", 0.5041, 0.3407, 0.6042], ["N", 0.6701, 0.6704, 0.6046], ["N", 0.845, 0.0039, 0.6059], ["N", 0.6694, 0.1692, 0.6041], ["N", 0.8348, 0.5007, 0.6044], ["N", 0.0074, 0.8346, 0.6044], ["N", 0.0058, 0.3357, 0.6042], ["Ga", 0.1678, 0.6672, 0.5622], ["Ga", 0.333, 0.9972, 0.5614], ["Ga", 0.1649, 0.1681, 0.5601], ["Ga", 0.3338, 0.5008, 0.5621], ["Ga", 0.5005, 0.8334, 0.5622], ["Ga", 0.503, 0.3369, 0.5606], ["Ga", 0.6669, 0.6673, 0.5616], ["Ga", 0.8347, 0.0003, 0.5621], ["Ga", 0.6669, 0.1668, 0.5614], ["Ga", 0.8339, 0.5001, 0.5616], ["Ga", 0.0014, 0.8334, 0.5616], ["Ga", 0.001, 0.3339, 0.5616], ["N", 0.0, 0.5, 0.5475], ["N", 0.1667, 0.8333, 0.5475], ["N", 0.0, 0.0, 0.5475], ["N", 0.1667, 0.3333, 0.5475], ["N", 0.3333, 0.6667, 0.5475], ["N", 0.3333, 0.1667, 0.5475], ["N", 0.5, 0.5, 0.5475], ["N", 0.6667, 0.8333, 0.5475], ["N", 0.5, 0.0, 0.5475], ["N", 0.6667, 0.3333, 0.5475], ["N", 0.8333, 0.6667, 0.5475], ["N", 0.8333, 0.1667, 0.5475], ["Ga", 0.0, 0.5, 0.5043], ["Ga", 0.1667, 0.8333, 0.5043], ["Ga", 0.0, 0.0, 0.5043], ["Ga", 0.1667, 0.3333, 0.5043], ["Ga", 0.3333, 0.6667, 0.5043], ["Ga", 0.3333, 0.1667, 0.5043], ["Ga", 0.5, 0.5, 0.5043], ["Ga", 0.6667, 0.8333, 0.5043], ["Ga", 0.5, 0.0, 0.5043], ["Ga", 0.6667, 0.3333, 0.5043], ["Ga", 0.8333, 0.6667, 0.5043], ["Ga", 0.8333, 0.1667, 0.5043], ["N", 0.1667, 0.6667, 0.4902], ["N", 0.3333, 1.0, 0.4902], ["N", 0.1667, 0.1667, 0.4902], ["N", 0.3333, 0.5, 0.4902], ["N", 0.5, 0.8333, 0.4902], ["N", 0.5, 0.3333, 0.4902], ["N", 0.6667, 0.6667, 0.4902], ["N", 0.8333, 1.0, 0.4902], ["N", 0.6667, 0.1667, 0.4902], ["N", 0.8333, 0.5, 0.4902], ["N", 0.0, 0.8333, 0.4902], ["N", 1.0, 0.3333, 0.4902], ["Ga", 0.1667, 0.6667, 0.4471], ["Ga", 0.3333, 1.0, 0.4471], ["Ga", 0.1667, 0.1667, 0.4471], ["Ga", 0.3333, 0.5, 0.4471], ["Ga", 0.5, 0.8333, 0.4471], ["Ga", 0.5, 0.3333, 0.4471], ["Ga", 0.6667, 0.6667, 0.4471], ["Ga", 0.8333, 1.0, 0.4471], ["Ga", 0.6667, 0.1667, 0.4471], ["Ga", 0.8333, 0.5, 0.4471], ["Ga", 0.0, 0.8333, 0.4471], ["Ga", 1.0, 0.3333, 0.4471], ["N", 0.0, 0.5, 0.4329], ["N", 0.1667, 0.8333, 0.4329], ["N", 0.0, 0.0, 0.4329], ["N", 0.1667, 0.3333, 0.4329], ["N", 0.3333, 0.6667, 0.4329], ["N", 0.3333, 0.1667, 0.4329], ["N", 0.5, 0.5, 0.4329], ["N", 0.6667, 0.8333, 0.4329], ["N", 0.5, 0.0, 0.4329], ["N", 0.6667, 0.3333, 0.4329], ["N", 0.8333, 0.6667, 0.4329], ["N", 0.8333, 0.1667, 0.4329], ["Ga", 0.0, 0.5, 0.3898], ["Ga", 0.1667, 0.8333, 0.3898], ["Ga", 0.0, 0.0, 0.3898], ["Ga", 0.1667, 0.3333, 0.3898], ["Ga", 0.3333, 0.6667, 0.3898], ["Ga", 0.3333, 0.1667, 0.3898], ["Ga", 0.5, 0.5, 0.3898], ["Ga", 0.6667, 0.8333, 0.3898], ["Ga", 0.5, 0.0, 0.3898], ["Ga", 0.6667, 0.3333, 0.3898], ["Ga", 0.8333, 0.6667, 0.3898], ["Ga", 0.8333, 0.1667, 0.3898], ["N", 0.1667, 0.6667, 0.3756], ["N", 0.3333, 1.0, 0.3756], ["N", 0.1667, 0.1667, 0.3756], ["N", 0.3333, 0.5, 0.3756], ["N", 0.5, 0.8333, 0.3756], ["N", 0.5, 0.3333, 0.3756], ["N", 0.6667, 0.6667, 0.3756], ["N", 0.8333, 1.0, 0.3756], ["N", 0.6667, 0.1667, 0.3756], ["N", 0.8333, 0.5, 0.3756], ["N", 0.0, 0.8333, 0.3756], ["N", 1.0, 0.3333, 0.3756], ["H", 0.3333, 1.0, 0.3531], ["H", 0.1667, 0.1667, 0.3531], ["H", 0.3333, 0.5, 0.3531], ["H", 0.5, 0.8333, 0.3531], ["H", 0.6667, 0.6667, 0.3531], ["H", 0.6667, 0.1667, 0.3531], ["H", 0.8333, 0.5, 0.3531], ["H", 0.0, 0.8333, 0.3531], ["H", 1.0, 0.3333, 0.3531], ["Ga", 0.9952, 0.4982, 0.9993], ["Ga", 0.1606, 0.8282, 0.0031], ["Ga", 0.0031, 0.9993, 0.9998], ["Ga", 0.1615, 0.3346, 0.0021], ["Ga", 0.3329, 0.6645, 0.0013], ["Ga", 0.3363, 0.1607, 0.0021], ["Ga", 0.4898, 0.4931, 0.0007], ["Ga", 0.6675, 0.8316, 0.998], ["Ga", 0.4994, 0.9951, 0.0007], ["Ga", 0.6631, 0.3365, 0.9995], ["Ga", 0.8237, 0.6625, 0.9992], ["Ga", 0.8352, 0.1621, 0.997], ["N", 0.1637, 0.6619, 0.0146], ["N", 0.3325, 0.9931, 0.0157], ["N", 0.1687, 0.1673, 0.0137], ["N", 0.3289, 0.4977, 0.0156], ["N", 0.502, 0.8307, 0.0139], ["N", 0.4977, 0.3309, 0.0151], ["N", 0.6587, 0.6626, 0.0136], ["N", 0.8337, 0.9981, 0.0132], ["N", 0.6681, 0.1673, 0.0115], ["N", 0.8308, 0.5, 0.0138], ["N", 0.9921, 0.8288, 0.0143], ["N", 0.9914, 0.3297, 0.014], ["Ga", 0.1662, 0.6653, 0.0575], ["Ga", 0.3338, 0.9992, 0.0582], ["Ga", 0.1669, 0.1667, 0.0573], ["Ga", 0.3332, 0.4998, 0.058], ["Ga", 0.5009, 0.8329, 0.0571], ["Ga", 0.5003, 0.3334, 0.0577], ["Ga", 0.6658, 0.6666, 0.0568], ["Ga", 0.8332, 0.0, 0.0566], ["Ga", 0.6677, 0.1673, 0.0562], ["Ga", 0.8333, 0.5003, 0.0569], ["Ga", 0.998, 0.8326, 0.0574], ["Ga", 0.9981, 0.3327, 0.0571], ["N", 0.0, 0.5, 0.0714], ["N", 0.1667, 0.8333, 0.0714], ["N", 0.0, 0.0, 0.0714], ["N", 0.1667, 0.3333, 0.0714], ["N", 0.3333, 0.6667, 0.0714], ["N", 0.3333, 0.1667, 0.0714], ["N", 0.5, 0.5, 0.0714], ["N", 0.6667, 0.8333, 0.0714], ["N", 0.5, 0.0, 0.0714], ["N", 0.6667, 0.3333, 0.0714], ["N", 0.8333, 0.6667, 0.0714], ["N", 0.8333, 0.1667, 0.0714], ["Ga", 0.0, 0.5, 0.1146], ["Ga", 0.1667, 0.8333, 0.1146], ["Ga", 0.0, 0.0, 0.1146], ["Ga", 0.1667, 0.3333, 0.1146], ["Ga", 0.3333, 0.6667, 0.1146], ["Ga", 0.3333, 0.1667, 0.1146], ["Ga", 0.5, 0.5, 0.1146], ["Ga", 0.6667, 0.8333, 0.1146], ["Ga", 0.5, 0.0, 0.1146], ["Ga", 0.6667, 0.3333, 0.1146], ["Ga", 0.8333, 0.6667, 0.1146], ["Ga", 0.8333, 0.1667, 0.1146], ["N", 0.1667, 0.6667, 0.1287], ["N", 0.3333, 1.0, 0.1287], ["N", 0.1667, 0.1667, 0.1287], ["N", 0.3333, 0.5, 0.1287], ["N", 0.5, 0.8333, 0.1287], ["N", 0.5, 0.3333, 0.1287], ["N", 0.6667, 0.6667, 0.1287], ["N", 0.8333, 1.0, 0.1287], ["N", 0.6667, 0.1667, 0.1287], ["N", 0.8333, 0.5, 0.1287], ["N", 0.0, 0.8333, 0.1287], ["N", 1.0, 0.3333, 0.1287], ["Ga", 0.1667, 0.6667, 0.1719], ["Ga", 0.3333, 1.0, 0.1719], ["Ga", 0.1667, 0.1667, 0.1719], ["Ga", 0.3333, 0.5, 0.1719], ["Ga", 0.5, 0.8333, 0.1719], ["Ga", 0.5, 0.3333, 0.1719], ["Ga", 0.6667, 0.6667, 0.1719], ["Ga", 0.8333, 1.0, 0.1719], ["Ga", 0.6667, 0.1667, 0.1719], ["Ga", 0.8333, 0.5, 0.1719], ["Ga", 0.0, 0.8333, 0.1719], ["Ga", 1.0, 0.3333, 0.1719], ["N", 0.0, 0.5, 0.186], ["N", 0.1667, 0.8333, 0.186], ["N", 0.0, 0.0, 0.186], ["N", 0.1667, 0.3333, 0.186], ["N", 0.3333, 0.6667, 0.186], ["N", 0.3333, 0.1667, 0.186], ["N", 0.5, 0.5, 0.186], ["N", 0.6667, 0.8333, 0.186], ["N", 0.5, 0.0, 0.186], ["N", 0.6667, 0.3333, 0.186], ["N", 0.8333, 0.6667, 0.186], ["N", 0.8333, 0.1667, 0.186], ["Ga", 0.0, 0.5, 0.2292], ["Ga", 0.1667, 0.8333, 0.2292], ["Ga", 0.0, 0.0, 0.2292], ["Ga", 0.1667, 0.3333, 0.2292], ["Ga", 0.3333, 0.6667, 0.2292], ["Ga", 0.3333, 0.1667, 0.2292], ["Ga", 0.5, 0.5, 0.2292], ["Ga", 0.6667, 0.8333, 0.2292], ["Ga", 0.5, 0.0, 0.2292], ["Ga", 0.6667, 0.3333, 0.2292], ["Ga", 0.8333, 0.6667, 0.2292], ["Ga", 0.8333, 0.1667, 0.2292], ["N", 0.1667, 0.6667, 0.2433], ["N", 0.3333, 1.0, 0.2433], ["N", 0.1667, 0.1667, 0.2433], ["N", 0.3333, 0.5, 0.2433], ["N", 0.5, 0.8333, 0.2433], ["N", 0.5, 0.3333, 0.2433], ["N", 0.6667, 0.6667, 0.2433], ["N", 0.8333, 1.0, 0.2433], ["N", 0.6667, 0.1667, 0.2433], ["N", 0.8333, 0.5, 0.2433], ["N", 0.0, 0.8333, 0.2433], ["N", 1.0, 0.3333, 0.2433], ["H", 0.3333, 1.0, 0.2658], ["H", 0.1667, 0.1667, 0.2658], ["H", 0.3333, 0.5, 0.2658], ["H", 0.5, 0.8333, 0.2658], ["H", 0.6667, 0.6667, 0.2658], ["H", 0.6667, 0.1667, 0.2658], ["H", 0.8333, 0.5, 0.2658], ["H", 0.0, 0.8333, 0.2658], ["H", 1.0, 0.3333, 0.2658], ["O", 0.5788, 0.8816, 0.7739], ["Zr", 0.6112, 0.0446, 0.7459], ["Nd", 0.8385, 0.9868, 0.8006], ["Zr", 0.6917, 0.6695, 0.6858], ["O", 0.4218, 0.5581, 0.8207], ["Nd", 0.9847, 0.6309, 0.7964], ["O", 0.6531, 0.3541, 0.9587], ["O", 0.6954, 0.6005, 0.8486], ["O", 0.2616, 0.4419, 0.9087], ["O", 0.8408, 0.1682, 0.8269], ["O", 0.7337, 0.5566, 0.7123], ["O", 0.5578, 0.1693, 0.7206], ["O", 0.9988, 0.5077, 0.958], ["O", 0.5033, 0.0049, 0.6613], ["Zr", 0.8616, 0.9824, 0.9326], ["O", 0.2466, 0.7499, 0.9176], ["O", 0.8296, 0.1727, 0.658], ["O", 0.5146, 0.5174, 0.661], ["Zr", 0.1964, 0.1925, 0.7475], ["Zr", 0.7225, 0.4287, 0.8646], ["O", 0.0333, 0.7203, 0.7476], ["O", 0.1487, 0.8306, 0.9628], ["O", 0.0174, 0.4299, 0.7913], ["O", 0.6528, 0.806, 0.83], ["Nd", 0.445, 0.8206, 0.8219], ["O", 0.5865, 0.6374, 0.9018], ["Nd", 0.4955, 0.7915, 0.921], ["Nd", 0.0229, 0.3836, 0.7396], ["O", 0.8525, 0.3702, 0.7082], ["O", 0.3449, 0.1315, 0.9621], ["O", 0.0195, 0.0162, 0.959], ["O", 0.7754, 0.521, 0.904], ["Nd", 0.957, 0.2644, 0.8706], ["O", 0.4278, 0.0326, 0.8374], ["O", 0.2408, 0.038, 0.9073], ["O", 0.8485, 0.4427, 0.8322], ["Zr", 0.3189, 0.96, 0.9394], ["Zr", 0.3379, 0.4715, 0.6885], ["O", 0.4965, 0.9826, 0.9594], ["O", 0.1924, 0.3398, 0.7742], ["O", 0.3891, 0.7191, 0.8708], ["Zr", 0.4325, 0.6888, 0.7473], ["O", 0.6339, 0.3074, 0.6581], ["Nd", 0.9285, 0.059, 0.6854], ["Nd", 0.9786, 0.6873, 0.9272], ["O", 0.1745, 0.8304, 0.6629], ["O", 0.8114, 0.1628, 0.7646], ["Zr", 0.9591, 0.8489, 0.7459], ["O", 0.684, 0.8453, 0.6606], ["Nd", 0.9754, 0.621, 0.6902], ["Zr", 0.7989, 0.2886, 0.7978], ["Zr", 0.1682, 0.5141, 0.9372], ["O", 0.809, 0.4386, 0.7699], ["Zr", 0.1839, 0.6752, 0.8735], ["Zr", 0.2113, 0.4742, 0.8061], ["Nd", 0.2824, 0.0406, 0.6833], ["O", 0.4597, 0.4597, 0.9605], ["Zr", 0.0762, 0.9794, 0.8752], ["O", 0.9192, 0.933, 0.847], ["Nd", 0.6832, 0.2014, 0.9314], ["O", 0.7364, 0.2663, 0.8825], ["O", 0.717, 0.9375, 0.8963], ["O", 0.5234, 0.6765, 0.7058], ["O", 0.839, 0.8413, 0.7122], ["O", 0.3653, 0.6762, 0.661], ["O", 0.0062, 0.5046, 0.6577], ["O", 0.0914, 0.0354, 0.6566], ["O", 0.0539, 0.2132, 0.7214], ["O", 0.1376, 0.0045, 0.7211], ["O", 0.0255, 0.0233, 0.7707], ["Nd", 0.3973, 0.4656, 0.8688], ["O", 0.0503, 0.501, 0.8956], ["O", 0.524, 0.3047, 0.8494], ["O", 0.1837, 0.6562, 0.8291], ["O", 0.8247, 0.7449, 0.7846], ["O", 0.84, 0.6816, 0.6577], ["O", 0.0886, 0.7931, 0.8736], ["O", 0.0305, 0.1216, 0.9], ["O", 0.6999, 0.0348, 0.7073], ["O", 0.7905, 0.6437, 0.9585], ["O", 0.1961, 0.3487, 0.6599], ["O", 0.3353, 0.6524, 0.9606], ["O", 0.3524, 0.3225, 0.7154], ["Zr", 0.7063, 0.2179, 0.6847], ["Zr", 0.7386, 0.7888, 0.8708], ["O", 0.6883, 0.846, 0.9568], ["O", 0.5384, 0.5972, 0.7629], ["O", 0.4742, 0.0277, 0.9048], ["O", 0.248, 0.1215, 0.8523], ["Zr", 0.4478, 0.1948, 0.8089], ["Nd", 0.5928, 0.385, 0.7443], ["Nd", 0.2414, 0.239, 0.935], ["O", 0.8361, 0.1418, 0.9546], ["O", 0.1665, 0.3827, 0.8462], ["O", 0.3034, 0.6576, 0.7806], ["O", 0.341, 0.1755, 0.7733], ["Zr", 0.4138, 0.1304, 0.8765], ["O", 0.8962, 0.841, 0.9038], ["O", 0.2587, 0.5382, 0.7216], ["O", 0.5855, 0.1616, 0.7856], ["Zr", 0.5154, 0.8466, 0.6828], ["Zr", 0.6186, 0.6101, 0.8037], ["Zr", 0.617, 0.4995, 0.9335], ["O", 0.1449, 0.3508, 0.9619], ["O", 0.4755, 0.3232, 0.9047], ["O", 0.4422, 0.8608, 0.7237], ["O", 0.5704, 0.4093, 0.7977]]}, "structure_after_r2scan": {"lattice_angstrom": [[9.567, 5.524, 0.0], [-9.567, 5.524, 0.0], [0.0, 0.0, 45.333]], "sites_fractional": [["Ga", 0.0034, 0.5005, 0.6192], ["Ga", 0.1638, 0.8262, 0.6226], ["Ga", 0.0141, 0.0032, 0.619], ["Ga", 0.1709, 0.3391, 0.6201], ["Ga", 0.3368, 0.6693, 0.6207], ["Ga", 0.3362, 0.1716, 0.6099], ["Ga", 0.5016, 0.5042, 0.6204], ["Ga", 0.6732, 0.8374, 0.6197], ["Ga", 0.5054, 0.0052, 0.6205], ["Ga", 0.6702, 0.3357, 0.6192], ["Ga", 0.8363, 0.6678, 0.6182], ["Ga", 0.8378, 0.1706, 0.6187], ["N", 0.1725, 0.67, 0.6053], ["N", 0.3335, 0.0, 0.6068], ["N", 0.1708, 0.174, 0.6032], ["N", 0.3374, 0.5043, 0.6052], ["N", 0.5056, 0.8386, 0.6058], ["N", 0.5043, 0.3394, 0.6046], ["N", 0.6684, 0.6688, 0.6052], ["N", 0.8427, 0.0026, 0.606], ["N", 0.6688, 0.168, 0.6045], ["N", 0.8348, 0.5009, 0.6044], ["N", 0.0052, 0.8336, 0.6049], ["N", 0.0046, 0.3344, 0.6046], ["Ga", 0.1677, 0.6671, 0.5625], ["Ga", 0.3329, 0.9967, 0.5617], ["Ga", 0.1647, 0.168, 0.5605], ["Ga", 0.3337, 0.5009, 0.5623], ["Ga", 0.5006, 0.8335, 0.5626], ["Ga", 0.5032, 0.3371, 0.5609], ["Ga", 0.6669, 0.6672, 0.5621], ["Ga", 0.8343, 0.0002, 0.5624], ["Ga", 0.6669, 0.1666, 0.5619], ["Ga", 0.8341, 0.5003, 0.5619], ["Ga", 0.001, 0.8331, 0.5621], ["Ga", 0.0008, 0.3338, 0.5619], ["N", 0.0, 0.5, 0.5475], ["N", 0.1667, 0.8333, 0.5475], ["N", 0.0, 0.0, 0.5475], ["N", 0.1667, 0.3333, 0.5475], ["N", 0.3333, 0.6667, 0.5475], ["N", 0.3333, 0.1667, 0.5475], ["N", 0.5, 0.5, 0.5475], ["N", 0.6667, 0.8333, 0.5475], ["N", 0.5, 0.0, 0.5475], ["N", 0.6667, 0.3333, 0.5475], ["N", 0.8333, 0.6667, 0.5475], ["N", 0.8333, 0.1667, 0.5475], ["Ga", 0.0, 0.5, 0.5043], ["Ga", 0.1667, 0.8333, 0.5043], ["Ga", 0.0, 0.0, 0.5043], ["Ga", 0.1667, 0.3333, 0.5043], ["Ga", 0.3333, 0.6667, 0.5043], ["Ga", 0.3333, 0.1667, 0.5043], ["Ga", 0.5, 0.5, 0.5043], ["Ga", 0.6667, 0.8333, 0.5043], ["Ga", 0.5, 0.0, 0.5043], ["Ga", 0.6667, 0.3333, 0.5043], ["Ga", 0.8333, 0.6667, 0.5043], ["Ga", 0.8333, 0.1667, 0.5043], ["N", 0.1667, 0.6667, 0.4902], ["N", 0.3333, 1.0, 0.4902], ["N", 0.1667, 0.1667, 0.4902], ["N", 0.3333, 0.5, 0.4902], ["N", 0.5, 0.8333, 0.4902], ["N", 0.5, 0.3333, 0.4902], ["N", 0.6667, 0.6667, 0.4902], ["N", 0.8333, 1.0, 0.4902], ["N", 0.6667, 0.1667, 0.4902], ["N", 0.8333, 0.5, 0.4902], ["N", 0.0, 0.8333, 0.4902], ["N", 1.0, 0.3333, 0.4902], ["Ga", 0.1667, 0.6667, 0.4471], ["Ga", 0.3333, 1.0, 0.4471], ["Ga", 0.1667, 0.1667, 0.4471], ["Ga", 0.3333, 0.5, 0.4471], ["Ga", 0.5, 0.8333, 0.4471], ["Ga", 0.5, 0.3333, 0.4471], ["Ga", 0.6667, 0.6667, 0.4471], ["Ga", 0.8333, 1.0, 0.4471], ["Ga", 0.6667, 0.1667, 0.4471], ["Ga", 0.8333, 0.5, 0.4471], ["Ga", 0.0, 0.8333, 0.4471], ["Ga", 1.0, 0.3333, 0.4471], ["N", 0.0, 0.5, 0.4329], ["N", 0.1667, 0.8333, 0.4329], ["N", 0.0, 0.0, 0.4329], ["N", 0.1667, 0.3333, 0.4329], ["N", 0.3333, 0.6667, 0.4329], ["N", 0.3333, 0.1667, 0.4329], ["N", 0.5, 0.5, 0.4329], ["N", 0.6667, 0.8333, 0.4329], ["N", 0.5, 0.0, 0.4329], ["N", 0.6667, 0.3333, 0.4329], ["N", 0.8333, 0.6667, 0.4329], ["N", 0.8333, 0.1667, 0.4329], ["Ga", 0.0, 0.5, 0.3898], ["Ga", 0.1667, 0.8333, 0.3898], ["Ga", 0.0, 0.0, 0.3898], ["Ga", 0.1667, 0.3333, 0.3898], ["Ga", 0.3333, 0.6667, 0.3898], ["Ga", 0.3333, 0.1667, 0.3898], ["Ga", 0.5, 0.5, 0.3898], ["Ga", 0.6667, 0.8333, 0.3898], ["Ga", 0.5, 0.0, 0.3898], ["Ga", 0.6667, 0.3333, 0.3898], ["Ga", 0.8333, 0.6667, 0.3898], ["Ga", 0.8333, 0.1667, 0.3898], ["N", 0.1667, 0.6667, 0.3756], ["N", 0.3333, 1.0, 0.3756], ["N", 0.1667, 0.1667, 0.3756], ["N", 0.3333, 0.5, 0.3756], ["N", 0.5, 0.8333, 0.3756], ["N", 0.5, 0.3333, 0.3756], ["N", 0.6667, 0.6667, 0.3756], ["N", 0.8333, 1.0, 0.3756], ["N", 0.6667, 0.1667, 0.3756], ["N", 0.8333, 0.5, 0.3756], ["N", 0.0, 0.8333, 0.3756], ["N", 1.0, 0.3333, 0.3756], ["H", 0.3333, 1.0, 0.3531], ["H", 0.1667, 0.1667, 0.3531], ["H", 0.3333, 0.5, 0.3531], ["H", 0.5, 0.8333, 0.3531], ["H", 0.6667, 0.6667, 0.3531], ["H", 0.6667, 0.1667, 0.3531], ["H", 0.8333, 0.5, 0.3531], ["H", 0.0, 0.8333, 0.3531], ["H", 1.0, 0.3333, 0.3531], ["Ga", 0.9945, 0.4985, 0.9992], ["Ga", 0.1572, 0.8273, 0.0023], ["Ga", 0.0018, 0.0006, 0.9995], ["Ga", 0.1602, 0.3339, 0.0019], ["Ga", 0.3328, 0.6642, 0.0008], ["Ga", 0.3345, 0.1614, 0.0016], ["Ga", 0.4877, 0.4914, 0.0004], ["Ga", 0.6656, 0.8313, 0.998], ["Ga", 0.4968, 0.9941, 0.0003], ["Ga", 0.6619, 0.3358, 0.9987], ["Ga", 0.8223, 0.6619, 0.9986], ["Ga", 0.8328, 0.1622, 0.9966], ["N", 0.1638, 0.6627, 0.0143], ["N", 0.3298, 0.9924, 0.0152], ["N", 0.1678, 0.1676, 0.0139], ["N", 0.3278, 0.4974, 0.0156], ["N", 0.5006, 0.8308, 0.0139], ["N", 0.4972, 0.3301, 0.015], ["N", 0.6571, 0.6618, 0.0133], ["N", 0.8323, 0.9986, 0.0131], ["N", 0.6656, 0.1664, 0.0115], ["N", 0.8295, 0.4997, 0.0135], ["N", 0.9899, 0.829, 0.0141], ["N", 0.9902, 0.3297, 0.0139], ["Ga", 0.1664, 0.6656, 0.0572], ["Ga", 0.3333, 0.999, 0.0578], ["Ga", 0.1669, 0.1668, 0.0572], ["Ga", 0.3331, 0.4998, 0.0578], ["Ga", 0.5006, 0.8329, 0.057], ["Ga", 0.5002, 0.3333, 0.0575], ["Ga", 0.6655, 0.6665, 0.0565], ["Ga", 0.833, 0.0001, 0.0564], ["Ga", 0.6675, 0.1673, 0.056], ["Ga", 0.8329, 0.5003, 0.0567], ["Ga", 0.9977, 0.8326, 0.0571], ["Ga", 0.9977, 0.3326, 0.0569], ["N", 0.0, 0.5, 0.0714], ["N", 0.1667, 0.8333, 0.0714], ["N", 0.0, 0.0, 0.0714], ["N", 0.1667, 0.3333, 0.0714], ["N", 0.3333, 0.6667, 0.0714], ["N", 0.3333, 0.1667, 0.0714], ["N", 0.5, 0.5, 0.0714], ["N", 0.6667, 0.8333, 0.0714], ["N", 0.5, 0.0, 0.0714], ["N", 0.6667, 0.3333, 0.0714], ["N", 0.8333, 0.6667, 0.0714], ["N", 0.8333, 0.1667, 0.0714], ["Ga", 0.0, 0.5, 0.1146], ["Ga", 0.1667, 0.8333, 0.1146], ["Ga", 0.0, 0.0, 0.1146], ["Ga", 0.1667, 0.3333, 0.1146], ["Ga", 0.3333, 0.6667, 0.1146], ["Ga", 0.3333, 0.1667, 0.1146], ["Ga", 0.5, 0.5, 0.1146], ["Ga", 0.6667, 0.8333, 0.1146], ["Ga", 0.5, 0.0, 0.1146], ["Ga", 0.6667, 0.3333, 0.1146], ["Ga", 0.8333, 0.6667, 0.1146], ["Ga", 0.8333, 0.1667, 0.1146], ["N", 0.1667, 0.6667, 0.1287], ["N", 0.3333, 1.0, 0.1287], ["N", 0.1667, 0.1667, 0.1287], ["N", 0.3333, 0.5, 0.1287], ["N", 0.5, 0.8333, 0.1287], ["N", 0.5, 0.3333, 0.1287], ["N", 0.6667, 0.6667, 0.1287], ["N", 0.8333, 1.0, 0.1287], ["N", 0.6667, 0.1667, 0.1287], ["N", 0.8333, 0.5, 0.1287], ["N", 0.0, 0.8333, 0.1287], ["N", 1.0, 0.3333, 0.1287], ["Ga", 0.1667, 0.6667, 0.1719], ["Ga", 0.3333, 1.0, 0.1719], ["Ga", 0.1667, 0.1667, 0.1719], ["Ga", 0.3333, 0.5, 0.1719], ["Ga", 0.5, 0.8333, 0.1719], ["Ga", 0.5, 0.3333, 0.1719], ["Ga", 0.6667, 0.6667, 0.1719], ["Ga", 0.8333, 1.0, 0.1719], ["Ga", 0.6667, 0.1667, 0.1719], ["Ga", 0.8333, 0.5, 0.1719], ["Ga", 0.0, 0.8333, 0.1719], ["Ga", 1.0, 0.3333, 0.1719], ["N", 0.0, 0.5, 0.186], ["N", 0.1667, 0.8333, 0.186], ["N", 0.0, 0.0, 0.186], ["N", 0.1667, 0.3333, 0.186], ["N", 0.3333, 0.6667, 0.186], ["N", 0.3333, 0.1667, 0.186], ["N", 0.5, 0.5, 0.186], ["N", 0.6667, 0.8333, 0.186], ["N", 0.5, 0.0, 0.186], ["N", 0.6667, 0.3333, 0.186], ["N", 0.8333, 0.6667, 0.186], ["N", 0.8333, 0.1667, 0.186], ["Ga", 0.0, 0.5, 0.2292], ["Ga", 0.1667, 0.8333, 0.2292], ["Ga", 0.0, 0.0, 0.2292], ["Ga", 0.1667, 0.3333, 0.2292], ["Ga", 0.3333, 0.6667, 0.2292], ["Ga", 0.3333, 0.1667, 0.2292], ["Ga", 0.5, 0.5, 0.2292], ["Ga", 0.6667, 0.8333, 0.2292], ["Ga", 0.5, 0.0, 0.2292], ["Ga", 0.6667, 0.3333, 0.2292], ["Ga", 0.8333, 0.6667, 0.2292], ["Ga", 0.8333, 0.1667, 0.2292], ["N", 0.1667, 0.6667, 0.2433], ["N", 0.3333, 1.0, 0.2433], ["N", 0.1667, 0.1667, 0.2433], ["N", 0.3333, 0.5, 0.2433], ["N", 0.5, 0.8333, 0.2433], ["N", 0.5, 0.3333, 0.2433], ["N", 0.6667, 0.6667, 0.2433], ["N", 0.8333, 1.0, 0.2433], ["N", 0.6667, 0.1667, 0.2433], ["N", 0.8333, 0.5, 0.2433], ["N", 0.0, 0.8333, 0.2433], ["N", 1.0, 0.3333, 0.2433], ["H", 0.3333, 1.0, 0.2658], ["H", 0.1667, 0.1667, 0.2658], ["H", 0.3333, 0.5, 0.2658], ["H", 0.5, 0.8333, 0.2658], ["H", 0.6667, 0.6667, 0.2658], ["H", 0.6667, 0.1667, 0.2658], ["H", 0.8333, 0.5, 0.2658], ["H", 0.0, 0.8333, 0.2658], ["H", 1.0, 0.3333, 0.2658], ["O", 0.5798, 0.8772, 0.7757], ["Zr", 0.6106, 0.0395, 0.7474], ["Nd", 0.8271, 0.9806, 0.8027], ["Zr", 0.6826, 0.6606, 0.6867], ["O", 0.4152, 0.5538, 0.821], ["Nd", 0.9775, 0.6204, 0.7953], ["O", 0.6503, 0.3484, 0.9578], ["O", 0.6696, 0.5859, 0.8506], ["O", 0.2478, 0.4323, 0.9084], ["O", 0.8476, 0.171, 0.8282], ["O", 0.7231, 0.5463, 0.713], ["O", 0.5655, 0.172, 0.7223], ["O", 0.0014, 0.5125, 0.9582], ["O", 0.5014, 0.0038, 0.662], ["Zr", 0.8553, 0.9793, 0.9327], ["O", 0.2429, 0.7459, 0.9183], ["O", 0.8267, 0.1646, 0.6589], ["O", 0.5068, 0.5103, 0.6614], ["Zr", 0.1829, 0.1781, 0.7492], ["Zr", 0.7155, 0.4214, 0.865], ["O", 0.0195, 0.7086, 0.7468], ["O", 0.1374, 0.828, 0.962], ["O", 0.0137, 0.4281, 0.7909], ["O", 0.6444, 0.8019, 0.8313], ["Nd", 0.4351, 0.8089, 0.8219], ["O", 0.5752, 0.6378, 0.9037], ["Nd", 0.4901, 0.795, 0.9212], ["Nd", 0.0192, 0.3736, 0.7409], ["O", 0.8604, 0.3709, 0.7085], ["O", 0.3371, 0.1309, 0.9616], ["O", 0.0175, 0.0247, 0.959], ["O", 0.7672, 0.5223, 0.9034], ["Nd", 0.9579, 0.267, 0.8725], ["O", 0.4132, 0.0137, 0.837], ["O", 0.2328, 0.0383, 0.9075], ["O", 0.8411, 0.4432, 0.8319], ["Zr", 0.3083, 0.9577, 0.9392], ["Zr", 0.331, 0.4574, 0.6903], ["O", 0.4873, 0.9782, 0.9591], ["O", 0.1831, 0.327, 0.776], ["O", 0.3846, 0.7119, 0.8715], ["Zr", 0.4282, 0.6817, 0.748], ["O", 0.6467, 0.3135, 0.6587], ["Nd", 0.9138, 0.0482, 0.6877], ["Nd", 0.9725, 0.6762, 0.9262], ["O", 0.1616, 0.825, 0.6635], ["O", 0.8108, 0.1568, 0.766], ["Zr", 0.9418, 0.8348, 0.7474], ["O", 0.6803, 0.8412, 0.6613], ["Nd", 0.9604, 0.6115, 0.6908], ["Zr", 0.797, 0.2837, 0.7987], ["Zr", 0.1675, 0.514, 0.9373], ["O", 0.7998, 0.4273, 0.7702], ["Zr", 0.18, 0.6728, 0.8735], ["Zr", 0.2055, 0.4675, 0.8068], ["Nd", 0.2577, 0.034, 0.684], ["O", 0.4536, 0.4506, 0.9606], ["Zr", 0.0648, 0.9717, 0.8758], ["O", 0.9089, 0.9224, 0.8474], ["Nd", 0.6698, 0.189, 0.9313], ["O", 0.7441, 0.2698, 0.8845], ["O", 0.7098, 0.9342, 0.897], ["O", 0.5138, 0.6671, 0.7061], ["O", 0.8264, 0.8325, 0.7132], ["O", 0.3639, 0.6807, 0.6609], ["O", 0.0037, 0.5017, 0.658], ["O", 0.0762, 0.0328, 0.6577], ["O", 0.0497, 0.2064, 0.7215], ["O", 0.1226, 0.9911, 0.7226], ["O", 0.0098, 0.012, 0.7718], ["Nd", 0.3961, 0.4761, 0.8702], ["O", 0.044, 0.5024, 0.8963], ["O", 0.5238, 0.2852, 0.8488], ["O", 0.1763, 0.6582, 0.8291], ["O", 0.8189, 0.7302, 0.7866], ["O", 0.8329, 0.6734, 0.6586], ["O", 0.082, 0.789, 0.876], ["O", 0.0219, 0.1203, 0.9], ["O", 0.6986, 0.0312, 0.7083], ["O", 0.7873, 0.6401, 0.9581], ["O", 0.1963, 0.3451, 0.66], ["O", 0.3389, 0.6508, 0.9602], ["O", 0.3445, 0.3085, 0.7157], ["Zr", 0.7082, 0.2179, 0.686], ["Zr", 0.7282, 0.7842, 0.8717], ["O", 0.6819, 0.8454, 0.9569], ["O", 0.5337, 0.5899, 0.7634], ["O", 0.4651, 0.0228, 0.9046], ["O", 0.2364, 0.1067, 0.8513], ["Zr", 0.439, 0.1798, 0.8086], ["Nd", 0.5849, 0.3746, 0.746], ["Nd", 0.2355, 0.2376, 0.934], ["O", 0.8259, 0.1406, 0.9543], ["O", 0.1633, 0.3901, 0.8476], ["O", 0.3011, 0.6529, 0.7817], ["O", 0.337, 0.1643, 0.772], ["Zr", 0.4002, 0.1192, 0.8755], ["O", 0.8893, 0.8373, 0.9048], ["O", 0.2526, 0.5273, 0.7234], ["O", 0.5828, 0.1527, 0.7868], ["Zr", 0.5112, 0.8438, 0.6835], ["Zr", 0.6097, 0.5988, 0.8046], ["Zr", 0.6116, 0.4983, 0.9333], ["O", 0.1432, 0.3491, 0.9619], ["O", 0.4641, 0.3259, 0.903], ["O", 0.4429, 0.8564, 0.7251], ["O", 0.5583, 0.3978, 0.7979]]}, "definitions": "The barrier for holes is the channel's valence edge less the insulator's, and that for electrons is the insulator's conduction edge less the channel's. By our own rule, the glass's valence edge passes over one filled level for every 20 anions, which in oxides usually puts it 0.2 to 0.7 eV under the highest, and with nitrogen can put it further. Its conduction edge passes over up to as many empty levels that are spread over fewer than ten atoms.", "run_times": ["r²SCAN and HSE06 on the channel's crystal in our DFT code (4 atoms): 11 s on 16 vCPUs (Intel Xeon).", "melt, quench and vibrations of the glass with PET-MAD, 6 runs (98 atoms): 2,039 to 2,282 s each on 4 vCPUs (AMD EPYC).", "r²SCAN relaxation of the glass in our DFT code, 6 runs (98 atoms): 210 to 508 s each on 16 vCPUs (AMD EPYC, Intel Xeon).", "levels of the glass in our DFT code, once with HSE06 and twice with dielectric-dependent PBE0, 6 runs (98 atoms): 217 to 545 s each on 16 vCPUs (AMD EPYC, Intel Xeon).", "melt and quench of the insulator on the channel with PET-MAD, 10 runs (275 atoms): 1,244 to 3,643 s each on 16 vCPUs (AMD EPYC).", "r²SCAN relaxation of the stack in our DFT code, 10 runs (365 atoms): 394 to 946 s each on 16 vCPUs (AMD EPYC, Intel Xeon)."]}